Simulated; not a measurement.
{"formula": "TlCu2TcCl8", "space_group": "P-1", "property": "relaxed structure and formation energy", "method": {"name": "r²SCAN+U+rVV10 (U = 3 eV on Cu)", "program": "our DFT code", "known_error": "On oxides, oxysalts and halides of mono- and divalent Cu in our tests, each left out of the fit of its elements' energies, it missed measured formation enthalpies by 0.02 eV per atom on average. Its competing phases and elements may have used any of our builds. Put on one zero, their energies agreed within 0.13 meV per atom in nine of ten, but about one magnetic run in fifty ended in another state."}, "notes": ["A learned potential took the relaxation's first steps, and DFT finished it. No distortion of lower symmetry was looked for, except any that an order of spins or orbitals brings, so the crystal may be unstable against one.", "The values with spin–orbit coupling rest on a further run, with no atom moved and the spins started along c. All the others leave it out. In our tests on six compounds, our DFT code and VASP differed by 0.01 eV per atom on average in the coupling's effect on the formation energy.", "The hull is built from a list of measured and predicted phases of these elements, in the same method. Most of those were relaxed by a learned potential and then loosely by DFT, which in a few left the potential's cell as it was.", "The energies of the metals with a U, and of O₂, F₂ and Cl₂, each have a shift that is fitted to measured formation enthalpies.", "The density takes Tc's mass number as 98.", "A label such as Cl1 counts that element's sites, in the structure's order.", "The formation energy is relative to hcp Tl, Cu's fitted energy, hcp Tc and Cl₂'s fitted energy.", "Our list of phases has no other structure of this formula, so none was compared.", "Technetium has no stable isotope, so this crystal is radioactive.", "Its gap is called direct or indirect in the zone of the magnetic cell, which is twice as large as the crystal's primitive cell and folds its bands.", "r²SCAN+U+rVV10 can choose the wrong magnetic order, or give one to a crystal that really has none."], "caution": "Some of these results are doubtful; see the notes after them.", "structure": {"cell": {"a": 5.979, "b": 6.424, "c": 8.056, "alpha": 73.83, "beta": 80.51, "gamma": 84.54}, "sites": [["Tl", "1a", 0, 0, 0], ["Cu", "2i", 0.481, 0.5204, 0.8114], ["Tc", "1g", 0, 0.5, 0.5], ["Cl", "2i", 0.0821, 0.5224, 0.7746], ["Cl", "2i", 0.165, 0.8299, 0.3639], ["Cl", "2i", 0.3515, 0.304, 0.4574], ["Cl", "2i", 0.5166, 0.7692, 0.9605]], "relaxed_in": "r²SCAN+U+rVV10 (U = 3 eV on Cu)", "before_relaxation": {"source": "a calculated one from the Alexandria database", "space_group": "P-1", "cell": {"a": 6.17, "b": 6.916, "c": 8.402, "alpha": 70.67, "beta": 83.04, "gamma": 85.3}, "sites": [["Tl", "1a", 0, 0, 0], ["Cu", "2i", 0.4858, 0.5196, 0.816], ["Tc", "1g", 0, 0.5, 0.5], ["Cl", "2i", 0.1138, 0.4859, 0.7666], ["Cl", "2i", 0.1542, 0.8194, 0.37], ["Cl", "2i", 0.3355, 0.3254, 0.4401], ["Cl", "2i", 0.4816, 0.7603, 0.955]]}}, "values": {"formation_energy_eV_per_atom": -0.899, "energy_above_hull_meV_per_atom": 52, "band_gap_eV": 0.37, "gap_is_direct": true, "least_direct_gap_eV": 0.37, "density_g_per_cm3": 4.04, "volume_Å3_per_atom": 24.39, "magnetic_order": "antiferromagnetic", "kind_of_order_is_decided_in_this_method": true, "net_moment_μB_per_formula_unit": 0.0, "formation_energy_with_spin_orbit_eV_per_atom": -0.883, "band_gap_with_spin_orbit_eV": 0.37, "dimensions_of_bonding": 3, "is_polar": false, "nearest_neighbours_Å": {"Cu–Cl": 2.22, "Tc–Cl": 2.33, "Tl–Cl": 3.12}, "neighbours": {"Tl": "8 Cl at 3.12 to 3.47 Å [2 more Cl at 3.93 Å]", "Cu": "4 Cl at 2.22 to 2.45 Å [CuCl₄, with angles of 96 to 148°]", "Tc": "6 Cl (2 at 2.33, 2 at 2.37 and 2 at 2.39 Å) [TcCl₆ octahedron]", "Cl1": "1 Tc at 2.39 Å, 1 Cu at 2.45 Å (Tc–Cl–Cu 118°) and 1 Tl at 3.38 Å", "Cl2": "1 Tc at 2.33 Å and 1 Tl at 3.12 Å (Tc–Cl–Tl 107°)", "Cl3": "1 Cu at 2.26 Å and 1 Tc at 2.37 Å (Cu–Cl–Tc 105°)", "Cl4": "2 Cu at 2.22 and 2.29 Å (84° apart) and 2 Tl at 3.30 and 3.47 Å"}, "shortest_distances_of_other_pairs_Å": {"Cu–Cu": 3.02, "Cu–Tc": 3.67}, "lowest_mixture_of_other_formulas": [{"formula": "Cu2TcCl6", "space_group": "R-3", "share_of_atoms": 0.375, "formation_energy_eV_per_atom": -0.871, "structure_is_from": "our own calculations"}, {"formula": "Tl2TcCl6", "space_group": "Fm-3m", "share_of_atoms": 0.375, "formation_energy_eV_per_atom": -1.162, "structure_is_from": "Alexandria"}, {"formula": "CuCl2", "space_group": "C2/m", "share_of_atoms": 0.25, "formation_energy_eV_per_atom": -0.754, "structure_is_from": "the Materials Project"}], "energy_above_that_mixture_meV_per_atom": 52}, "notes_on_the_results": {"notes": ["Through its 8 Cl, Tl shares edges with 2 Tl, 2 Cu and 2 Tc, and corners with 6 Cu. Through its 4 Cl, Cu shares edges with 1 Tl and 1 Cu, and corners with 3 Tl and 2 Tc. Through its 6 Cl, Tc shares edges with 2 Tl, and corners with 4 Cu.", "Occupations of the d shells' natural orbitals, out of 1 for each spin, with U = 3 eV on Cu: Cu, majority 1.00 × 2, 0.99 × 2, 0.98 and minority 1.00 × 2, 0.99 × 2, 0.71.", "The electrons with a U may settle in several states, and this is the lowest that a search found in this cell.", "Spin–orbit coupling changes the gap by at most a third, and on average narrows the direct gaps by under a third of the least one, so the bands are taken not to be inverted by it.", "The crystal has moments on Tc, which has no U, and in our tests on such compounds the gap in r²SCAN+U+rVV10 was typically a third of HSE06's."]}, "run_times": {"relaxation_and_ground_state": ["The learned potential PET-MAD, first guess at the structure, which DFT may not use (12 atoms): 17 s on 4 vCPUs (AMD EPYC).", "Our DFT code, r²SCAN+U+rVV10 single point, 36 runs: from 6 s (24 atoms, 12 k-points, spin-polarised, light settings) to 58 s (12 atoms, 75 k-points, spin-polarised, light settings) on 16 vCPUs, summing to 11 min.", "Our DFT code, r²SCAN+U+rVV10 search for the lowest filling of the orbitals, 2 runs (spin-polarised, light settings): 54 s (24 atoms, 6 k-points) and 3.2 min (12 atoms, 12 k-points) on 4 vCPUs (Intel Xeon).", "Our DFT code, r²SCAN+U+rVV10 relaxation, 4 runs (spin-polarised): from 55 s (12 atoms, 144 k-points, 7 steps) to 2.7 min (24 atoms, 168 k-points, 5 steps) on 16 vCPUs (Intel Xeon), summing to 6.7 min.", "Our DFT code, r²SCAN+U+rVV10 single point with band energies, 4 runs (24 atoms, spin-polarised): from 20 s (24 k-points, bands at 12 k-points) to 3.7 min (168 k-points, bands at 154 k-points) on 16 vCPUs (Intel Xeon), summing to 7.5 min.", "Our DFT code, r²SCAN+U+rVV10+SOC single point with band energies, 2 runs (24 atoms, 24 k-points): 91 s (bands at 12 k-points) and 2.3 min (with a search for the band edges over many further k-points) on 16 vCPUs (Intel Xeon).", "Together these used 8.1 vCPU-hours."]}}